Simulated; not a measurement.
{"material": "amorphous SiO₂/largely crystalline HfO₂ with an oxide layer of 50% La and 50% Y", "family": "dipole layers between amorphous silica and largely crystalline hafnia", "design": {"dopant": "Y", "codopant": "La", "share": 50}, "added_cations_1e14_per_cm2": {"La": 3.63, "Y": 3.63}, "method": "Learned potentials made this structure. NEP89 quenched the two films, and PET-MAD relaxed them, and then, with every mass set to 25 u, melted the middle of the stack at 5000 K, held it at 3200 K for 4.5 ps, cooled it to 1400 K in 9 ps and then to 100 K, and relaxed it. r²SCAN at 500 eV (PAW, Γ point, dipole correction) then relaxed it for up to 12 steps, towards 0.12 eV/Å. Atoms tagged 0 stayed where the potentials put them, and those tagged 2 moved as one body. The undoped stacks' and crystalline oxides' values were calculated beforehand in the DFT code, with the same PAW files. A threshold shift is the vacuum step of a blank, which is the same stack with a layer of HfO₂, less this stack's.", "check_against_measurements": "This method missed its check: for six elements, differences between mean shifts were 0.32 V off, where 0.25 was allowed and predicting no change gives 0.44. That supports a large change's direction, and not its size. The other quantities are unchecked. Measured with Y alone, in other stacks: −0.14 V for 0.1 nm of its oxide, and −0.22 V for 0.7 nm (Zheng et al., IEEE Transactions on Electron Devices, 2022).", "limits": "There is no silicon channel, gate metal or fixed charge, and the layer was put at the interface by hand. The potentials have no explicit long-range electrostatics. PET-MAD's energies favour large dipoles more than r²SCAN's do, so it probably exaggerates differences between layers. The slab's free faces can set its gap. The melt's height is fixed by an assumed volume for each oxide, which the added thickness mostly repeats.", "note": "This is one small glass. Its step scatters from glass to glass by 0.6 to 1.2 V, depending on the layer, so only the mean of many is a prediction. A state's shares are as the DFT code divides it among the atoms, and another division would give other shares.", "zero_of_the_shifts": "The blank only adds HfO₂ to HfO₂, which should shift nothing, yet its vacuum step lies 0.26 ± 0.05 V from that of the stack with no layer, for an unknown cause. So the zero of these shifts is unsure by about that much, and those from the blank were mostly more negative than the measured ones.", "threshold_shift_of_all_cells_V": {"mean": -0.47, "standard_error": 0.073, "cells": 127, "mean_from_the_stack_with_no_layer": -0.209}, "r2SCAN": {"vacuum_step_hafnia_less_silica_eV": -1.179, "slab_gap_eV": 3.605, "highest_filled_state_shares": {"O": 0.96, "Si": 0.0, "Hf": 0.02, "Y": 0.02, "La": 0.0}, "lowest_empty_state_shares": {"O": 0.4, "Si": 0.0, "Hf": 0.58, "Y": 0.0, "La": 0.02}, "threshold_shift_V": -0.204, "largest_force_left_eV_per_angstrom": 0.106, "dopants": {"La": {"effective_coordination_number": 5.42, "oxygen_bond_angstrom": 2.452, "share_of_its_oxygens_on_Si": 0.27, "share_of_its_oxygens_on_Hf": 0.77}, "Y": {"effective_coordination_number": 5.5, "oxygen_bond_angstrom": 2.292, "share_of_its_oxygens_on_Si": 0.33, "share_of_its_oxygens_on_Hf": 0.67}}, "Si_O_Si_bridges": 44, "oxygens_on_one_Si": 8, "O_O_bonds": 0}, "structure_from_the_learned_potentials": {"cell_angstrom": [10.5, 10.5, 29.0], "elements": "O O O O O O O O Si O Si O O O Si O Si O O Si O Si O O Si Si Si O O O Si O O O Si O Si O O O Si O O O O O O O O Si Si Si Si O Si O O O O Si O O Si O Si O Si O O O Si Si Hf O O Hf Hf O O O O Hf O O O O O Hf O Hf O O O O Hf O O Hf O Hf O Hf O O O O O O Hf O O O O Hf Hf Hf O Hf O O Hf O O O Hf O Hf O O O Hf Hf O O Hf O Hf O O O Hf O Hf O Y O O O O O La O O O La O Y Y Y La O O La O", "tags": "00101010110110110010100000011110010101010110100010100010111100111010101121212222121221211112112121121212221122221211212211212212212211211112121111111111111111111111", "positions_angstrom": [[5.346, 7.885, 5.422], [6.791, 5.822, 5.823], [6.31, 0.437, 10.097], [0.037, 2.566, 6.638], [5.243, 5.072, 11.625], [3.437, 4.273, 8.057], [7.553, 6.596, 11.669], [1.665, 0.792, 5.67], [3.846, 8.305, 12.894], [8.38, 1.959, 10.194], [1.586, 2.216, 6.432], [7.058, 5.073, 9.496], [1.335, 9.402, 10.107], [2.336, 8.826, 7.169], [7.831, 0.606, 9.455], [1.781, 3.541, 9.903], [7.77, 0.373, 6.271], [4.191, 5.452, 5.799], [5.901, 2.99, 9.995], [1.474, 7.513, 7.645], [8.346, 1.718, 12.954], [8.383, 5.905, 6.092], [7.542, 0.557, 7.867], [5.347, 9.317, 7.619], [9.937, 8.491, 5.882], [5.214, 8.133, 8.734], [2.143, 9.734, 5.808], [9.461, 5.389, 12.852], [5.34, 8.129, 12.246], [3.902, 8.491, 9.614], [0.082, 10.309, 10.565], [5.153, 6.782, 7.818], [8.458, 3.424, 7.958], [1.981, 2.833, 12.436], [2.932, 2.97, 8.872], [5.162, 1.564, 12.16], [5.375, 6.476, 6.221], [7.737, 9.098, 12.135], [8.534, 5.994, 7.718], [2.704, 7.8, 11.768], [9.028, 3.075, 6.46], [7.52, 3.856, 11.803], [9.49, 5.29, 10.077], [8.937, 9.77, 5.972], [9.884, 7.597, 11.532], [9.098, 7.178, 5.346], [3.725, 9.862, 5.367], [1.899, 6.135, 6.866], [9.157, 10.136, 9.734], [8.52, 4.809, 8.828], [6.716, 8.007, 11.422], [2.922, 4.879, 6.626], [5.168, 9.394, 5.99], [10.449, 7.977, 7.337], [9.322, 8.76, 12.578], [0.84, 8.941, 5.104], [6.441, 8.107, 9.822], [0.717, 1.273, 10.44], [10.232, 10.022, 12.129], [1.096, 2.682, 11.119], [6.382, 10.398, 5.557], [2.355, 1.893, 7.819], [2.42, 8.218, 10.209], [3.799, 1.878, 9.783], [8.587, 2.606, 11.651], [8.192, 1.866, 5.763], [5.23, 1.639, 10.555], [2.261, 3.598, 5.835], [1.766, 7.124, 9.198], [8.988, 4.465, 5.608], [9.192, 6.124, 11.471], [6.32, 4.343, 10.721], [4.032, 2.387, 23.471], [9.548, 1.991, 16.35], [2.743, 4.14, 23.841], [8.019, 3.32, 16.782], [1.366, 4.139, 22.372], [0.244, 9.39, 22.075], [8.024, 5.882, 21.881], [8.018, 9.384, 21.88], [7.011, 9.943, 15.318], [4.028, 9.387, 23.472], [6.309, 4.504, 17.181], [5.497, 5.888, 22.074], [5.182, 7.637, 23.893], [9.62, 8.149, 19.515], [2.77, 9.388, 21.889], [0.428, 0.544, 16.426], [2.22, 7.539, 19.674], [4.714, 3.271, 16.095], [4.437, 0.925, 15.862], [7.988, 7.636, 23.833], [7.469, 6.991, 17.359], [3.547, 0.822, 19.762], [1.365, 7.64, 22.373], [10.141, 8.924, 16.645], [2.737, 0.638, 23.843], [0.746, 8.307, 18.45], [4.738, 6.66, 18.552], [4.034, 5.887, 23.469], [1.419, 10.162, 18.323], [6.617, 4.139, 22.366], [1.884, 1.862, 16.864], [10.429, 7.64, 23.896], [5.184, 4.138, 23.894], [2.74, 7.64, 23.845], [3.072, 4.139, 19.637], [8.546, 3.918, 18.711], [9.277, 9.387, 23.464], [2.774, 5.891, 21.888], [0.246, 2.39, 22.075], [5.493, 9.39, 22.076], [0.85, 1.09, 14.504], [9.279, 2.388, 23.465], [2.838, 0.806, 14.497], [8.153, 8.372, 16.05], [5.18, 0.639, 23.896], [6.234, 0.396, 16.942], [7.987, 0.64, 23.829], [10.427, 0.638, 23.893], [2.976, 5.782, 18.477], [9.231, 0.676, 19.74], [7.99, 4.141, 23.842], [3.628, 7.285, 14.136], [6.61, 0.639, 22.364], [8.021, 2.396, 21.881], [8.145, 9.46, 19.721], [0.249, 5.89, 22.08], [10.431, 4.137, 23.895], [7.593, 9.583, 17.771], [1.364, 0.639, 22.371], [9.278, 5.886, 23.467], [10.117, 3.163, 11.696], [8.65, 4.402, 15.231], [6.613, 7.639, 22.363], [6.234, 3.775, 20.207], [4.348, 2.673, 19.973], [6.669, 7.866, 20.228], [7.224, 1.776, 17.976], [2.772, 2.385, 21.889], [3.182, 0.623, 17.714], [5.494, 2.39, 22.076], [7.997, 2.206, 19.751], [3.421, 2.833, 14.601], [6.54, 0.916, 13.709], [3.636, 4.944, 16.779], [9.489, 8.381, 14.133], [5.382, 4.736, 14.68], [6.635, 0.627, 20.298], [1.509, 6.79, 17.287], [3.465, 4.696, 13.175], [7.016, 7.152, 14.842], [6.554, 2.244, 15.558], [4.54, 2.32, 17.984], [1.307, 7.443, 15.016], [1.479, 5.324, 14.331], [7.018, 5.754, 19.114], [7.352, 5.336, 13.735], [5.489, 6.364, 16.274], [4.375, 8.808, 19.875], [4.779, 9.76, 17.828], [2.261, 9.91, 15.873], [0.13, 3.472, 14.275], [3.571, 9.858, 13.277]]}, "structure_after_r2SCAN": {"cell_angstrom": [10.5, 10.5, 29.0], "elements": "O O O O O O O O Si O Si O O O Si O Si O O Si O Si O O Si Si Si O O O Si O O O Si O Si O O O Si O O O O O O O O Si Si Si Si O Si O O O O Si O O Si O Si O Si O O O Si Si Hf O O Hf Hf O O O O Hf O O O O O Hf O Hf O O O O Hf O O Hf O Hf O Hf O O O O O O Hf O O O O Hf Hf Hf O Hf O O Hf O O O Hf O Hf O O O Hf Hf O O Hf O Hf O O O Hf O Hf O Y O O O O O La O O O La O Y Y Y La O O La O", "tags": "00101010110110110010100000011110010101010110100010100010111100111010101121212222121221211112112121121212221122221211212211212212212211211112121111111111111111111111", "positions_angstrom": [[5.346, 7.885, 5.422], [6.791, 5.822, 5.823], [6.317, 0.335, 10.113], [0.037, 2.566, 6.638], [5.271, 4.877, 11.509], [3.437, 4.273, 8.057], [7.552, 6.502, 11.599], [1.665, 0.792, 5.67], [3.86, 8.173, 12.849], [8.457, 1.786, 10.157], [1.586, 2.216, 6.432], [7.038, 5.072, 9.425], [1.361, 9.318, 10.121], [2.336, 8.826, 7.169], [7.833, 0.474, 9.437], [1.836, 3.45, 10.011], [7.77, 0.373, 6.271], [4.191, 5.452, 5.799], [6.013, 2.867, 9.788], [1.474, 7.513, 7.645], [8.31, 1.628, 12.883], [8.383, 5.905, 6.092], [7.542, 0.557, 7.867], [5.347, 9.317, 7.619], [9.937, 8.491, 5.882], [5.214, 8.133, 8.734], [2.143, 9.734, 5.808], [9.405, 5.273, 12.822], [5.328, 7.944, 12.172], [3.901, 8.454, 9.62], [0.033, 10.177, 10.417], [5.153, 6.782, 7.818], [8.458, 3.424, 7.958], [2.092, 2.066, 12.245], [2.932, 2.97, 8.872], [5.137, 1.643, 12.043], [5.375, 6.476, 6.221], [7.69, 9.042, 12.026], [8.534, 5.994, 7.718], [2.7, 7.62, 11.749], [9.028, 3.075, 6.46], [7.602, 3.744, 11.613], [9.508, 5.211, 10.066], [8.937, 9.77, 5.972], [9.874, 7.517, 11.465], [9.098, 7.178, 5.346], [3.725, 9.862, 5.367], [1.899, 6.135, 6.866], [9.106, 9.92, 9.62], [8.52, 4.809, 8.828], [6.704, 7.886, 11.366], [2.922, 4.879, 6.626], [5.168, 9.394, 5.99], [10.449, 7.977, 7.337], [9.275, 8.704, 12.453], [0.84, 8.941, 5.104], [6.461, 8.072, 9.774], [0.579, 1.158, 10.102], [10.172, 9.978, 11.996], [1.112, 2.363, 11.026], [6.382, 10.398, 5.557], [2.355, 1.893, 7.819], [2.434, 8.123, 10.216], [3.84, 1.866, 9.698], [8.652, 2.478, 11.59], [8.192, 1.866, 5.763], [5.26, 1.601, 10.448], [2.261, 3.598, 5.835], [1.767, 7.066, 9.181], [8.988, 4.465, 5.608], [9.185, 6.038, 11.46], [6.36, 4.207, 10.582], [3.9, 1.987, 23.103], [9.26, 1.654, 16.078], [2.611, 3.74, 23.473], [7.766, 2.977, 16.489], [1.234, 3.739, 22.004], [0.112, 8.989, 21.707], [7.892, 5.482, 21.513], [7.887, 8.984, 21.512], [6.773, 9.649, 14.989], [3.897, 8.987, 23.104], [6.08, 4.223, 16.874], [5.365, 5.488, 21.706], [5.051, 7.237, 23.524], [9.378, 7.75, 19.23], [2.638, 8.987, 21.521], [0.192, 0.244, 16.139], [1.941, 7.137, 19.478], [4.494, 3.037, 15.856], [4.115, 0.763, 15.564], [7.856, 7.236, 23.465], [7.237, 6.713, 17.086], [3.391, 0.473, 19.44], [1.234, 7.24, 22.005], [9.926, 8.609, 16.464], [2.606, 0.237, 23.475], [0.521, 7.937, 18.201], [4.489, 6.363, 18.28], [3.902, 5.487, 23.101], [1.366, 9.69, 18.026], [6.486, 3.739, 21.998], [1.481, 1.574, 16.816], [10.297, 7.24, 23.528], [5.053, 3.738, 23.526], [2.608, 7.24, 23.477], [2.824, 3.786, 19.375], [8.362, 3.545, 18.385], [9.145, 8.987, 23.096], [2.642, 5.491, 21.52], [0.115, 1.989, 21.707], [5.361, 8.989, 21.708], [0.616, 1.013, 14.286], [9.147, 1.988, 23.097], [2.604, 0.731, 14.07], [7.943, 8.114, 15.809], [5.048, 0.238, 23.528], [5.957, 0.106, 16.569], [7.855, 0.24, 23.461], [10.295, 0.238, 23.525], [2.742, 5.458, 18.25], [9.048, 0.286, 19.292], [7.858, 3.74, 23.474], [3.65, 7.228, 14.144], [6.478, 0.239, 21.996], [7.889, 1.996, 21.513], [7.923, 9.074, 19.358], [0.118, 5.49, 21.712], [10.3, 3.737, 23.527], [7.319, 9.3, 17.429], [1.232, 0.239, 22.003], [9.147, 5.486, 23.099], [10.218, 2.97, 11.689], [8.486, 4.148, 15.05], [6.481, 7.239, 21.995], [6.041, 3.405, 19.862], [4.136, 2.342, 19.681], [6.478, 7.498, 19.875], [6.919, 1.45, 17.675], [2.64, 1.985, 21.521], [2.94, 0.364, 17.398], [5.362, 1.989, 21.708], [7.827, 1.817, 19.384], [3.019, 2.732, 14.485], [6.506, 0.637, 13.394], [3.416, 4.674, 16.544], [9.388, 8.303, 13.99], [5.152, 4.49, 14.406], [6.481, 0.208, 19.95], [1.306, 6.466, 17.017], [3.359, 4.387, 12.878], [6.845, 6.891, 14.584], [6.317, 1.933, 15.242], [4.27, 2.064, 17.694], [1.216, 7.263, 14.785], [1.472, 5.177, 13.956], [6.796, 5.405, 18.78], [7.19, 5.076, 13.553], [5.21, 6.162, 15.981], [4.171, 8.51, 19.508], [4.517, 9.448, 17.423], [1.956, 9.733, 15.417], [0.046, 3.326, 14.308], [3.624, 9.757, 13.043]]}, "run_times": ["melt and quench of 2 cells with the learned potential PET-MAD, 64 runs (164 atoms): 2,555 to 6,030 s each on 4 vCPUs (AMD EPYC, Intel Xeon).", "r²SCAN relaxation, 128 runs (164 atoms): 91 to 1,056 s each on 16 vCPUs (AMD EPYC, Intel Xeon).", "HSE06 single point, 4 runs (164 atoms): 394 to 1,043 s each on 16 vCPUs (AMD EPYC, Intel Xeon)."]}